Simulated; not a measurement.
{"material": "amorphous Sc₀.₆Ga₀.₄O₁.₅ on monolayer WSe₂", "family": "amorphous insulators on monolayer channels", "design": {"channel": "WSe2", "host": "Sc", "guest": "Ga", "share": 0.4, "nitrogen": 0}, "what": "one periodic stack of amorphous Sc₀.₆Ga₀.₄O₁.₅ and monolayer WSe₂, with two interfaces", "formula": "Ga21Sc31W12H8O82Se24", "method": "A stack is periodic, with one perfect trigonal prismatic sheet of 12 formula units between the two faces of a film of the insulator. The film was melted and quenched alone by the learned potential PET-MAD, with every mass set to 25 u, and four hydrogens on each face, which extra anions balance (two H₂O in an oxide). Restraints kept it within 21 Å, the anions apart, and each hydrogen on an anion near its face. That potential, with D3's dispersion, laid the sheet on the film and set the stack's height. Then r²SCAN+rVV10 relaxed its atoms for up to about eight steps at Γ, and r²SCAN at one other k-point lined up the sheet and the film's middle by the potentials at their atoms. The insulator's edges are medians over 6 cells of the glass alone, which PET-MAD quenched and r²SCAN relaxed. They are from PBE0 with 1/ε∞ of exact exchange, in one snapshot of PET-MAD's zero-point and 300 K vibrations. The sheet is cut from the 2H crystal, as r²SCAN+rVV10 relaxes that. Its edges are the free sheet's in HSE06, each moved as spin–orbit coupling moves r²SCAN's. The code is our DFT code, but for the crystal, the spin–orbit shifts and the glass's ε∞, which are VASP's.", "check_against_measurements": {"summary": "This method failed its check, against 20 barriers for holes by photoemission on MoS₂ and WS₂ of one or more layers. A change of insulator was 1.31 eV off (root mean square), where 0.5 was allowed and predicting no change gives 1.28. The values were 1.0 eV off, and the worst, one each of TiO₂ and ZnO, 2.5 eV. Three changes of channel on silica were 0.95 eV off, against 0.57. Six conduction edges by internal photoemission were from 0.4 eV too low to 1.4 eV too high. These figures are from before hydrogen was tethered to the anions in the melt. The channel's gap, which the barrier for electrons subtracts, is unchecked, as are the density, the permittivity and the bonds.", "properties": {}}, "caveats": ["The barriers rest on the dipoles of the film's faces, which the potential and the assumed amount of hydrogen set, and the standard errors leave that out. The potential feels no long-range field, and nothing keeps a film unpolarised. So a stack's barriers are for the film's middle, between faces whose own can differ by 2 eV. An insulator that is grown on a sheet may meet it quite differently, and its screening of the sheet's gap isn't included.", "A stack has a gap if r²SCAN gives it over 0.3 eV at its one k-point. The others are averaged in, and the mean is unsound if they are the majority.", "By our own rule, a cell is partly crystallised if its cations' strongest Bragg peak is over half a perfect crystal's. Glassy ones have 0.15 to 0.4 of it, and some lie between.", "The hybrid's gaps of these glasses can miss those of real films by about 2 eV either way. Silica's is 9.9 eV against a measured 8.9 (Afanas'ev and Stesmans, 2000).", "The quick quench leaves defects in some films, such as molecules of water, or silicon with under four anions."], "this_stack": {"electron_barrier_ev": 1.136, "hole_barrier_ev": 2.519, "r2scan_gap_at_one_k_point_ev": 2.27}, "mean_of_all_stacks": {"electron_barrier_ev": 1.123, "hole_barrier_ev": 2.538, "percent_with_a_gap": 100.0}, "partly_crystallised": false, "strongest_bragg_peak_of_the_cations": 0.206, "closest_pair_across_without_hydrogen": {"atoms": "Se–O", "angstrom": 3.09}, "hydrogens_on_no_anion": 0, "oxygens_with_two_or_more_hydrogens": 0, "quench_ps": 15.0, "structure_from_learned_potential": {"lattice_angstrom": [[11.424, 0.0, 0.0], [-5.712, 9.894, 0.0], [0.0, 0.0, 23.912]], "sites_fractional": [["W", 0.1651, 0.6677, 0.0663], ["Se", 0.8316, 0.3342, 0.9979], ["Se", 0.833, 0.3356, 0.1373], ["W", 0.3327, 0.0015, 0.0663], ["Se", 0.9983, 0.6666, 0.9965], ["Se", 1.0, 0.6695, 0.1361], ["W", 0.1661, 0.1676, 0.0668], ["Se", 0.8308, 0.8346, 0.9972], ["Se", 0.8337, 0.8363, 0.1351], ["W", 0.3325, 0.501, 0.0684], ["Se", 0.9989, 0.1681, 0.9975], ["Se", 0.9996, 0.1685, 0.1362], ["W", 0.4994, 0.8354, 0.0677], ["Se", 0.1665, 0.5004, 0.9978], ["Se", 0.1651, 0.502, 0.1369], ["W", 0.5, 0.3343, 0.0684], ["Se", 0.1663, 0.0021, 0.9962], ["Se", 0.1652, 1.0, 0.1348], ["W", 0.6654, 0.6675, 0.0675], ["Se", 0.3346, 0.3348, 0.999], ["Se", 0.3316, 0.3333, 0.1376], ["W", 0.8316, 0.0025, 0.0669], ["Se", 0.4983, 0.6674, 0.9992], ["Se", 0.4995, 0.6688, 0.1376], ["W", 0.6652, 0.1684, 0.0681], ["Se", 0.3332, 0.8343, 0.9971], ["Se", 0.3311, 0.8339, 0.1357], ["W", 0.8325, 0.5018, 0.0673], ["Se", 0.5005, 0.1695, 0.9978], ["Se", 0.4976, 0.1661, 0.1377], ["W", 0.9994, 0.8342, 0.0656], ["Se", 0.665, 0.5008, 0.998], ["Se", 0.6667, 0.5024, 0.1374], ["W", 0.9989, 0.335, 0.0671], ["Se", 0.6645, 0.0026, 0.9985], ["Se", 0.6661, 0.002, 0.1373], ["O", 0.2816, 0.3023, 0.78], ["O", 0.4612, 0.17, 0.2955], ["Ga", 0.5865, 0.8505, 0.8389], ["Ga", 0.3975, 0.2261, 0.7702], ["O", 0.8149, 0.6197, 0.4286], ["O", 0.0478, 0.6419, 0.5901], ["O", 0.9519, 0.1865, 0.6839], ["O", 0.4669, 0.081, 0.4888], ["O", 0.822, 0.1187, 0.7841], ["Ga", 0.5264, 0.7407, 0.4806], ["O", 0.5411, 0.6811, 0.8704], ["O", 0.5647, 0.646, 0.6622], ["O", 0.1524, 0.5923, 0.3645], ["Sc", 0.2311, 0.5961, 0.7498], ["Sc", 0.0757, 0.8751, 0.4135], ["O", 0.0899, 0.5848, 0.8179], ["O", 0.5495, 0.8007, 0.5564], ["Ga", 0.7631, 0.207, 0.4067], ["O", 0.9825, 0.2869, 0.8721], ["O", 0.2361, 0.4752, 0.676], ["O", 0.0909, 0.3656, 0.3014], ["O", 0.0988, 0.848, 0.6814], ["O", 0.8205, 0.8829, 0.5514], ["O", 0.8204, 0.1091, 0.3653], ["O", 0.4017, 0.5963, 0.771], ["Ga", 0.2244, 0.5515, 0.4246], ["O", 0.9188, 0.3781, 0.6187], ["O", 0.7117, 0.1904, 0.2752], ["O", 0.9322, 0.8862, 0.4617], ["Sc", 0.2227, 0.2322, 0.4319], ["O", 0.4257, 0.2911, 0.4207], ["Sc", 0.6561, 0.3093, 0.3207], ["Ga", 0.7102, 0.1873, 0.7643], ["O", 0.8334, 0.3765, 0.3736], ["O", 0.0981, 0.7382, 0.4609], ["O", 0.4035, 0.1899, 0.5787], ["O", 0.1119, 0.6057, 0.6901], ["Sc", 0.8327, 0.9555, 0.4014], ["Sc", 0.6287, 0.2276, 0.5264], ["O", 0.6698, 0.9065, 0.4545], ["O", 0.6247, 0.8562, 0.762], ["Sc", 0.1656, 0.6631, 0.5233], ["O", 0.2828, 0.047, 0.8133], ["Sc", 0.8168, 0.1747, 0.6314], ["O", 0.0624, 0.48, 0.4687], ["Sc", 0.7306, 0.7924, 0.6249], ["Ga", 0.2811, 0.1089, 0.3059], ["Ga", 0.0985, 0.9958, 0.7995], ["O", 0.8398, 0.5759, 0.7059], ["O", 0.713, 0.9558, 0.657], ["O", 0.5991, 0.6275, 0.4755], ["Sc", 0.0169, 0.0353, 0.5236], ["O", 0.6625, 0.485, 0.3419], ["Sc", 0.7307, 0.9982, 0.5278], ["O", 0.2844, 0.4146, 0.8791], ["Sc", 0.0082, 0.2874, 0.5004], ["Sc", 0.3881, 0.5863, 0.6186], ["Ga", 0.9809, 0.9517, 0.2774], ["Sc", 0.7984, 0.7152, 0.5003], ["O", 0.7624, 0.6258, 0.5806], ["O", 0.7851, 0.213, 0.4831], ["O", 0.2982, 0.8469, 0.5607], ["Sc", 0.5269, 0.9327, 0.7044], ["Sc", 0.4556, 0.4886, 0.8243], ["O", 0.4044, 0.5657, 0.3076], ["Sc", 0.5988, 0.476, 0.4264], ["Ga", 0.5714, 0.6798, 0.7366], ["O", 0.6411, 0.5999, 0.7808], ["O", 0.9977, 0.1425, 0.4493], ["O", 0.3354, 0.1239, 0.7038], ["Ga", 0.266, 0.4035, 0.3281], ["Sc", 0.5122, 0.1938, 0.6564], ["O", 0.6673, 0.3533, 0.6032], ["O", 0.4268, 0.8634, 0.8553], ["Sc", 0.6929, 0.4599, 0.7679], ["Sc", 0.1629, 0.0429, 0.6629], ["O", 0.1526, 0.0046, 0.2564], ["Ga", 0.8778, 0.1012, 0.8554], ["O", 0.2161, 0.5367, 0.5706], ["O", 0.0154, 0.7162, 0.3521], ["O", 0.9596, 0.917, 0.3546], ["O", 0.8013, 0.3585, 0.7951], ["O", 0.1032, 0.3829, 0.7764], ["Sc", 0.8629, 0.5277, 0.6266], ["O", 0.4304, 0.8345, 0.349], ["Ga", 0.3023, 0.2816, 0.5756], ["O", 0.4041, 0.7618, 0.6498], ["Ga", 0.9707, 0.3974, 0.8172], ["Sc", 0.2331, 0.784, 0.3351], ["O", 0.4463, 0.4578, 0.5772], ["Sc", 0.1473, 0.2838, 0.7092], ["O", 0.1877, 0.2583, 0.5169], ["Ga", 0.0999, 0.4936, 0.631], ["O", 0.2328, 0.2267, 0.3382], ["O", 0.4235, 0.9858, 0.6483], ["Sc", 0.9727, 0.5666, 0.4085], ["O", 0.8975, 0.0457, 0.2585], ["O", 0.6743, 0.1607, 0.6885], ["Sc", 0.5245, 0.0124, 0.2992], ["Ga", 0.942, 0.758, 0.7238], ["O", 0.9971, 0.8127, 0.796], ["O", 0.8643, 0.7629, 0.2622], ["Sc", 0.8518, 0.0063, 0.7221], ["O", 0.2112, 0.0499, 0.462], ["Sc", 0.8877, 0.1936, 0.291], ["O", 0.2596, 0.9708, 0.3646], ["O", 0.0646, 0.0647, 0.733], ["O", 0.255, 0.416, 0.4072], ["O", 0.6372, 0.4013, 0.497], ["O", 0.6837, 0.7682, 0.3587], ["Ga", 0.6054, 0.459, 0.5662], ["Ga", 0.5234, 0.7426, 0.3254], ["Ga", 0.3596, 0.9409, 0.7992], ["O", 0.6325, 0.0743, 0.5741], ["O", 0.3272, 0.8874, 0.2631], ["O", 0.5626, 0.3233, 0.7202], ["Ga", 0.4704, 0.8977, 0.5891], ["O", 0.2054, 0.2336, 0.6398], ["O", 0.1277, 0.997, 0.5768], ["O", 0.5188, 0.3527, 0.8232], ["O", 0.3209, 0.8141, 0.7448], ["Sc", 0.4125, 0.1117, 0.4158], ["Ga", 0.1472, 0.2894, 0.8337], ["Sc", 0.8082, 0.6861, 0.3434], ["O", 0.0456, 0.0995, 0.8461], ["O", 0.7319, 0.9568, 0.8823], ["O", 0.5973, 0.8827, 0.2692], ["Sc", 0.2895, 0.0145, 0.535], ["O", 0.536, 0.0519, 0.7772], ["O", 0.8426, 0.8315, 0.6932], ["O", 0.3482, 0.6848, 0.4689], ["O", 0.916, 0.1443, 0.5591], ["Sc", 0.2212, 0.7882, 0.6541], ["O", 0.5885, 0.145, 0.3783], ["H", 0.2776, 0.9225, 0.2429], ["H", 0.8247, 0.7401, 0.2254], ["H", 0.6918, 0.9167, 0.2598], ["H", 0.0925, 0.4466, 0.3163], ["H", 0.2567, 0.4558, 0.9075], ["H", 0.0544, 0.6463, 0.8174], ["H", 0.3883, 0.8328, 0.8921], ["H", 0.6169, 0.703, 0.8946]]}, "structure_after_r2scan": {"lattice_angstrom": [[11.424, 0.0, 0.0], [-5.712, 9.894, 0.0], [0.0, 0.0, 23.912]], "sites_fractional": [["W", 0.0577, 0.6087, 0.067], ["Se", 0.7242, 0.2754, 0.9963], ["Se", 0.7242, 0.2763, 0.1361], ["W", 0.224, 0.9425, 0.0672], ["Se", 0.8916, 0.609, 0.9966], ["Se", 0.8903, 0.6078, 0.1365], ["W", 0.057, 0.1082, 0.0678], ["Se", 0.7242, 0.7758, 0.9979], ["Se", 0.7246, 0.776, 0.1366], ["W", 0.2239, 0.4417, 0.0681], ["Se", 0.8918, 0.1092, 0.9975], ["Se", 0.8899, 0.1105, 0.1366], ["W", 0.3914, 0.7765, 0.0678], ["Se", 0.0591, 0.4433, 0.9972], ["Se", 0.0567, 0.442, 0.1373], ["W", 0.391, 0.2755, 0.0674], ["Se", 0.0578, 0.9428, 0.997], ["Se", 0.0565, 0.941, 0.1369], ["W", 0.5571, 0.608, 0.0675], ["Se", 0.223, 0.2739, 0.9984], ["Se", 0.2241, 0.2746, 0.138], ["W", 0.7239, 0.9432, 0.067], ["Se", 0.3901, 0.609, 0.9985], ["Se", 0.3911, 0.6092, 0.1378], ["W", 0.5576, 0.1087, 0.0666], ["Se", 0.225, 0.7761, 0.9974], ["Se", 0.2233, 0.7753, 0.137], ["W", 0.7238, 0.4423, 0.0662], ["Se", 0.3906, 0.109, 0.9971], ["Se", 0.3915, 0.1087, 0.137], ["W", 0.8916, 0.7753, 0.0667], ["Se", 0.5563, 0.4422, 0.9969], ["Se", 0.5583, 0.4419, 0.1371], ["W", 0.8914, 0.2768, 0.0664], ["Se", 0.5576, 0.9418, 0.9971], ["Se", 0.558, 0.9437, 0.1373], ["O", 0.3067, 0.3159, 0.7803], ["O", 0.4926, 0.1846, 0.2956], ["Ga", 0.609, 0.8657, 0.8398], ["Ga", 0.4243, 0.2415, 0.7707], ["O", 0.8433, 0.6348, 0.4284], ["O", 0.0738, 0.6612, 0.5889], ["O", 0.9786, 0.2037, 0.6849], ["O", 0.4973, 0.1004, 0.4896], ["O", 0.847, 0.1319, 0.7842], ["Ga", 0.555, 0.7568, 0.4801], ["O", 0.5585, 0.6961, 0.8724], ["O", 0.59, 0.6626, 0.663], ["O", 0.1824, 0.6095, 0.3642], ["Sc", 0.2572, 0.611, 0.7494], ["Sc", 0.1057, 0.8907, 0.4128], ["O", 0.1167, 0.6005, 0.8181], ["O", 0.5772, 0.817, 0.5562], ["Ga", 0.793, 0.2225, 0.4066], ["O", 0.0085, 0.3013, 0.8719], ["O", 0.2646, 0.4897, 0.6765], ["O", 0.1223, 0.3813, 0.3022], ["O", 0.126, 0.8629, 0.6811], ["O", 0.8471, 0.8977, 0.551], ["O", 0.8517, 0.1258, 0.3658], ["O", 0.4262, 0.6092, 0.7714], ["Ga", 0.2535, 0.5671, 0.424], ["O", 0.9465, 0.3935, 0.6173], ["O", 0.7428, 0.2053, 0.2764], ["O", 0.962, 0.9009, 0.4617], ["Sc", 0.2527, 0.247, 0.432], ["O", 0.4561, 0.3067, 0.421], ["Sc", 0.6856, 0.3245, 0.3206], ["Ga", 0.7349, 0.2006, 0.7653], ["O", 0.8624, 0.3921, 0.374], ["O", 0.1247, 0.7521, 0.4602], ["O", 0.4292, 0.2056, 0.5799], ["O", 0.1364, 0.6172, 0.6887], ["Sc", 0.8643, 0.9716, 0.4012], ["Sc", 0.6607, 0.2455, 0.5261], ["O", 0.6992, 0.9225, 0.4543], ["O", 0.6487, 0.8702, 0.7628], ["Sc", 0.1919, 0.6776, 0.5229], ["O", 0.3074, 0.0616, 0.8124], ["Sc", 0.8434, 0.1897, 0.6319], ["O", 0.0913, 0.4949, 0.4683], ["Sc", 0.7563, 0.8071, 0.6248], ["Ga", 0.3123, 0.1234, 0.3046], ["Ga", 0.1239, 0.0117, 0.7996], ["O", 0.8674, 0.5921, 0.7061], ["O", 0.7403, 0.9715, 0.6568], ["O", 0.6278, 0.6438, 0.4752], ["Sc", 0.043, 0.049, 0.524], ["O", 0.6926, 0.5006, 0.3418], ["Sc", 0.7581, 0.0143, 0.5276], ["O", 0.3123, 0.4247, 0.8798], ["Sc", 0.0377, 0.302, 0.5002], ["Sc", 0.4156, 0.6026, 0.6184], ["Ga", 0.0147, 0.9682, 0.277], ["Sc", 0.8271, 0.7301, 0.5], ["O", 0.7886, 0.6408, 0.5809], ["O", 0.8144, 0.2277, 0.483], ["O", 0.3262, 0.8619, 0.56], ["Sc", 0.5513, 0.9468, 0.7049], ["Sc", 0.4826, 0.5043, 0.8254], ["O", 0.437, 0.5812, 0.3113], ["Sc", 0.6284, 0.4926, 0.4258], ["Ga", 0.5968, 0.6947, 0.7375], ["O", 0.6671, 0.6158, 0.7816], ["O", 0.0259, 0.1555, 0.4498], ["O", 0.3637, 0.1416, 0.704], ["Ga", 0.2964, 0.4174, 0.3289], ["Sc", 0.5408, 0.21, 0.6567], ["O", 0.6958, 0.3682, 0.6033], ["O", 0.4449, 0.8733, 0.8547], ["Sc", 0.7201, 0.4759, 0.7684], ["Sc", 0.1921, 0.0586, 0.6627], ["O", 0.1853, 0.0192, 0.2546], ["Ga", 0.9005, 0.1156, 0.8563], ["O", 0.2417, 0.5519, 0.571], ["O", 0.0433, 0.7315, 0.351], ["O", 0.9932, 0.9354, 0.3546], ["O", 0.8271, 0.3727, 0.795], ["O", 0.1305, 0.3989, 0.7768], ["Sc", 0.8929, 0.5448, 0.6266], ["O", 0.4607, 0.8509, 0.3486], ["Ga", 0.3295, 0.2976, 0.5763], ["O", 0.4297, 0.7767, 0.6492], ["Ga", 0.9971, 0.4128, 0.8172], ["Sc", 0.2638, 0.8002, 0.3327], ["O", 0.4743, 0.4736, 0.5781], ["Sc", 0.175, 0.2978, 0.7103], ["O", 0.2159, 0.2727, 0.5171], ["Ga", 0.127, 0.5018, 0.6318], ["O", 0.2645, 0.2408, 0.3382], ["O", 0.4502, 0.0014, 0.6481], ["Sc", 0.0015, 0.5823, 0.4077], ["O", 0.9322, 0.064, 0.2603], ["O", 0.7, 0.1744, 0.6893], ["Sc", 0.5569, 0.0283, 0.2986], ["Ga", 0.9691, 0.7738, 0.7234], ["O", 0.022, 0.8286, 0.7955], ["O", 0.8914, 0.7815, 0.2603], ["Sc", 0.879, 0.0221, 0.7221], ["O", 0.2421, 0.0652, 0.4611], ["Sc", 0.9201, 0.211, 0.2915], ["O", 0.2902, 0.9845, 0.3634], ["O", 0.0917, 0.0796, 0.7323], ["O", 0.2809, 0.4288, 0.4078], ["O", 0.667, 0.4186, 0.4974], ["O", 0.7155, 0.7834, 0.3597], ["Ga", 0.6328, 0.4734, 0.5666], ["Ga", 0.5555, 0.7596, 0.3264], ["Ga", 0.3826, 0.9542, 0.7986], ["O", 0.6598, 0.09, 0.5743], ["O", 0.3625, 0.9035, 0.2608], ["O", 0.591, 0.3412, 0.7197], ["Ga", 0.4979, 0.9139, 0.5892], ["O", 0.2288, 0.2474, 0.6394], ["O", 0.156, 0.0115, 0.5764], ["O", 0.5453, 0.3678, 0.8231], ["O", 0.3452, 0.8274, 0.7438], ["Sc", 0.4415, 0.1262, 0.4156], ["Ga", 0.1721, 0.3035, 0.8346], ["Sc", 0.838, 0.7011, 0.3424], ["O", 0.0675, 0.1129, 0.8451], ["O", 0.7487, 0.9787, 0.8839], ["O", 0.6337, 0.9, 0.2709], ["Sc", 0.3188, 0.0312, 0.5347], ["O", 0.5596, 0.0655, 0.7775], ["O", 0.8696, 0.8471, 0.6926], ["O", 0.3767, 0.7, 0.4688], ["O", 0.9435, 0.1592, 0.5593], ["Sc", 0.2447, 0.7995, 0.652], ["O", 0.6186, 0.1613, 0.379], ["H", 0.3135, 0.9385, 0.24], ["H", 0.8274, 0.7681, 0.2311], ["H", 0.729, 0.936, 0.262], ["H", 0.1234, 0.4624, 0.3168], ["H", 0.2917, 0.4684, 0.9096], ["H", 0.0812, 0.6621, 0.8175], ["H", 0.38, 0.7954, 0.8758], ["H", 0.6247, 0.7172, 0.9018]]}, "definitions": "The barrier for holes is the channel's valence edge less the insulator's, and that for electrons is the insulator's conduction edge less the channel's. By our own rule, the glass's valence edge passes over one filled level for every 20 anions, which in oxides usually puts it 0.2 to 0.7 eV under the highest, and with nitrogen can put it further. Its conduction edge passes over up to as many empty levels that are spread over fewer than ten atoms.", "run_times": ["r²SCAN and HSE06 on the channel in our DFT code, 2 runs (3 to 12 atoms): 24 to 45 s each on 16 vCPUs (AMD EPYC, Intel Xeon).", "melt, quench and vibrations of the glass with PET-MAD, 6 runs (115 atoms): 1,354 to 2,599 s each on 4 vCPUs (AMD EPYC, Intel Xeon).", "r²SCAN relaxation of the glass in our DFT code, 6 runs (115 atoms): 100 to 635 s each on 16 vCPUs (AMD EPYC, Intel Xeon).", "levels of the glass in our DFT code, once with HSE06 and twice with dielectric-dependent PBE0, 6 runs (115 atoms): 388 to 642 s each on 16 vCPUs (AMD EPYC).", "melt and quench of the film with PET-MAD, 16 runs (142 atoms): 1,538 to 1,865 s each on 4 vCPUs (AMD EPYC, Intel Xeon).", "relaxation of the sheet on the film with PET-MAD and D3, 16 runs (178 atoms): 248 to 851 s each on 4 vCPUs (AMD EPYC, Intel Xeon).", "r²SCAN+rVV10 relaxation of the stack in our DFT code, 16 runs (178 atoms): 82 to 169 s each on 16 vCPUs (AMD EPYC, Intel Xeon)."]}